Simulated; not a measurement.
{"formula": "TiGa6", "space_group": "P6_3/mmc", "property": "optical response and colour of a metal", "method": {"name": "r²SCAN", "program": "dft", "known_error": "In our tests on 21 metals, its reflectance near 633 nm missed the measured one by 4 percentage points in the median, but by 19 to 28 in copper, TiN and AuAl₂, and in an earlier test by 38 in VN."}, "notes": ["The spectrum is that of independent particles, without local fields or spin–orbit coupling. The free electrons' damping isn't calculated, but taken as 0.1 eV. The transitions between bands are smeared by 0.1 eV, and their lifetimes, which would smooth peaks and dips, are left out.", "A reflectance is a flat surface's at normal incidence, and the colour is that of its mirror reflection in daylight. They and ε are means over polarisations. The film is free-standing and has that mean ε, and the sunlight is AM1.5G. The sphere is far smaller than the wavelength, and a value for a range is a mean over photon energy. The dip is the lowest clear local minimum from 390 to 750 nm, and its place is only rough.", "The lowest plasmon is taken as the first energy at which ε₁ rises through zero with an ε₂ under 2, or under 5 if that zero is sharp. The strongest peak of energy loss can lie far higher. Over 8 eV ε₁ often grazes zero, so the plasmon can be many eV wide, and another zero could have counted. Its energy hasn't been tested against measurement."], "structure": {"cell": {"a": 5.547, "c": 8.906}, "sites": [["Ti", "2c", "1/3", "2/3", 0.25], ["Ga", "6g", 0.5, 0, 0], ["Ga", "6h", 0.8427, 0.6854, 0.25]], "relaxed_in": "r²SCAN", "starting_structure": "a calculated one, made by putting other elements into a structure from the Materials Project or the Crystallography Open Database and relaxing it with the learned potential PET-OMat"}, "values": {"unscreened_plasma_energy_of_free_electrons_eV": 5.18, "least_unscreened_plasma_energy_over_polarisations_eV": 4.34, "polarisation_of_plasmon_and_onset": "across c", "lowest_plasmon_eV": 14.57, "interband_onset_eV": null, "reflectance_percent": {"450 nm": 61, "550 nm": 63, "633 nm": 61, "650 nm": 61}, "permittivity_at_633_nm": {"ε1": 2.4, "ε2": 35}, "dip_in_reflectance": {"wavelength_nm": 410, "reflectance_percent": 57}, "interband_ε2": {"0.5 eV": 69, "0.75 eV": 70, "1 eV": 36, "1.25 eV": 36, "1.5 eV": 26, "2 eV": 34, "3 eV": 21, "5 eV": 9.6}, "colour_CIELAB": {"L*": 83, "a*": -2, "b*": 2, "C*": 3}, "sunlight_absorbed_by_an_opaque_piece_percent": 35, "daylight_through_a_10_nm_film_percent": 12, "width_of_hyperbolic_range_eV": 0.0, "absorption_of_a_small_sphere_in_water_um2_per_um3": {"400 to 700 nm": 9.8, "700 to 1350 nm": 4.1}, "mean_interband_ε2_from_800_to_2500_nm": 48}, "ground_state": {"method": "r²SCAN", "program": "dft", "energy_above_hull_meV_per_atom": 0, "magnetic_order": "none"}, "notes_on_the_results": {"notes": ["The free electrons' plasma energy is 5.18 eV (5.5 across c and 4.3 along c). The plasmon is given for light polarised across c, where the crystal conducts best. That polarisation's ε₁ first rises through zero at 1.63 eV, but with an ε₂ of 22 that is too damped to count as a plasmon. The lowest zero that is sharp, or has little loss, is the plasmon at 14.57 eV.", "Up to 8 eV, the mean ε₂ of the transitions between bands has local peaks of 90 at 0.6 eV and 35 at 2.0 eV. For light polarised across c, the ε₂ of the transitions between bands is already over 1 at 0.3 eV, the lowest energy that is looked at, so no onset is given. A clear window, in which it stays under 1 just above the plasmon, is looked for only where the plasmon lies under 5 eV.", "At 633 nm, depending on the polarisation, it reflects 60% across c and 64% along c, a contrast of 4 points.", "Between 0.5 and 5 eV, a small sphere of it in water absorbs with its most prominent peak at 1.60 eV, where its cross-section for each volume is 6.5 μm² per μm³ and ε is −1.8 + 22i for the polarisation that absorbs most. By 5 eV that cross-section has risen further, to 35. The sphere's plasmon needs ε₁ near −3.5 and a small ε₂.", "From 0.77 eV to 1.62 eV, ε₁ is negative for one polarisation and positive for another, and that is the widest of several such stretches. But to count as hyperbolic it has to be larger in size than ε₂ in both, and no such range is 0.05 eV wide. Within that stretch it comes nearest at 1.08 eV, where ε is −24 + 34i across c and 15 + 40i along c."]}, "run_times": {"this_property": ["r²SCAN single point with independent-particle optics (14 atoms, 320 k-points, 175 bands, k·p interpolation between the k-points): 93 s on 4 vCPUs (AMD EPYC)."]}}